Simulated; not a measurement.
{"material": "Pd on N-terminated diamond(001)", "family": "contacts to diamond", "design": {"semiconductor": "diamond", "face": "(001)", "contact": "Pd", "termination": "N"}, "name": "Pd on N-terminated diamond(001)", "semiconductor": "diamond", "semiconductor_face": "(001)", "contact": "Pd", "contact_structure": "fcc", "contact_space_group": "Fm-3m", "spin": "none, so any magnetic order is left out", "terminating_element": "N", "segregated_element": null, "method": "Periodic cells of alternating semiconductor and contact, each with two interfaces and its own orientation of the contact, which takes the strain. The learned potential PET-MAD chose each cell's endings and arrangement. Our DFT code then relaxed all but the semiconductor's middle in r²SCAN (PAW, 480 eV). A barrier joins r²SCAN's Fermi level to the bulk's HSE06 band edges through the electrostatic potential in that middle, with spin–orbit coupling in the valence edge. It and the interface energy are means of the cell's two interfaces. The interface energy is against the bulk semiconductor and the strained contact, whose strain energy is the learned potential's, at the chemical potentials given, which are in the middle of any range that is left free, and against the pure element for any added atoms. That with no reservoir has each cell at the potentials that favour it least, of those that the two crystals allow. A relaxation has settled once its forces are under 0.12 eV/Å and the next step promises under 0.03 eV, or once they are under 0.35 eV/Å and two steps have gained under 0.03 eV.", "check_against_measurements": {"summary": "This method failed its comparison with measurements on such contacts. Against published hole barriers of 38 contacts on bare or terminated diamond, it was 0.62 eV off (root mean square), and 0.31 eV too high on average. The difference between two contacts or terminations was 0.66 eV off, which ties with the 0.67 eV of predicting none. Compounds and interface energies are unchecked. That comparison came before terminated faces were made to keep their order, and a rerun of most of those cases was no better. The calculated gap is 5.30 eV, against a measured 5.47 (as quoted by Baumann and Nemanich, Journal of Applied Physics 83, 2072, 1998). So these values are this method's, and aren't known to be a real contact's.", "properties": {}}, "notes": ["every interface is clean and at 0 K; the search lets the outer 3 to 4 Å of each crystal mix, which for a reactive metal can take up most or all of the contact, as that may be only 11 Å thick", "the search is short and can miss the lowest arrangement, and the barriers have no image lowering or band bending", "the k-mesh is shifted to leave out the zone's centre, so states at a band's very edge aren't sampled; a negative barrier means that the Fermi level lies in the band, and its size is rough", "VASP supplied the band edges' small steps from the k-mesh to the true extrema, and the spin–orbit shift", "each face has one terminating atom for each of its outer atoms, and the search favoured arrangements that keep that layer on it under the contact"], "electron_barrier_eV": 3.3, "hole_barrier_eV": 2.0, "hse06_band_gap_eV": 5.3, "interface_energy_J_per_m2": 4.32, "interface_energy_with_no_reservoir_J_per_m2": 4.32, "values_are": "means over the cells", "cells_without_a_result": 0, "barrier_standard_error_eV": 0.1, "barrier_standard_error_is": "from the 0.17 eV by which such a contact's cells usually scatter", "chemical_potentials_against_the_elements_eV": {"C": 0.0, "Pd": 0.0}, "cells": [{"contact_face": "(100)", "contact_strains_percent": [1.9, 1.9], "area_angstrom2": 31.7, "formula": "C90N10Pd28", "electron_barrier_eV": 3.25, "hole_barrier_eV": 2.05, "interface_energy_J_per_m2": 4.46, "k_mesh": [6, 6, 1], "largest_force_eV_per_angstrom": 0.265, "relaxation_settled": true, "thickest_mixed_layer_angstrom": 0.0, "contact_atoms": 28, "contact_atoms_over_3.6_angstrom_from_the_semiconductors": 20, "structure_from_the_learned_potential": {"lattice_angstrom": [[2.518, 5.035, 0.0], [-5.035, 2.518, 0.0], [-2.508, -0.017, 32.03]], "species": ["Pd", "Pd", "Pd", "Pd", "Pd", "Pd", "Pd", "Pd", "N", "N", "N", "N", "N", "C", "C", "C", "C", "C", "C", "C", "C", "C", "C", "C", "C", "C", "C", "C", "C", "C", "C", "C", "C", "C", "C", "C", "C", "C", "C", "C", "C", "C", "C", "C", "C", "C", "C", "C", "C", "C", "C", "C", "C", "C", "C", "C", "C", "C", "C", "C", "C", "C", "C", "C", "C", "C", "C", "C", "C", "C", "C", "C", "C", "C", "C", "C", "C", "C", "C", "C", "C", "C", "C", "C", "C", "C", "C", "C", "C", "C", "C", "C", "C", "C", "C", "C", "C", "C", "C", "C", "C", "C", "C", "N", "N", "N", "N", "N", "Pd", "Pd", "Pd", "Pd", "Pd", "Pd", "Pd", "Pd", "Pd", "Pd", "Pd", "Pd", "Pd", "Pd", "Pd", "Pd", "Pd", "Pd", "Pd", "Pd"], "cartesian_positions_angstrom": [[-4.249, 3.178, -12.707], [-0.829, 4.383, -12.696], [-3.283, 5.788, -12.562], [-1.795, 1.766, -12.539], [-1.312, 6.309, -10.826], [-2.523, 3.779, -10.553], [-0.269, 1.184, -10.439], [0.265, 3.886, -10.441], [-1.214, 3.797, -8.877], [-3.818, 3.774, -8.872], [-1.256, 6.305, -8.806], [1.36, 3.793, -8.793], [-1.359, 1.268, -8.788], [-1.25, 5.05, -8.033], [-1.264, 2.527, -8.021], [-3.774, 5.054, -8.027], [-3.783, 2.522, -8.027], [1.257, 5.044, -7.99], [0.003, 2.522, -7.121], [-2.52, 2.536, -7.116], [-2.516, 5.039, -7.122], [-0.001, 5.039, -7.105], [2.517, 5.045, -7.103], [-2.518, 1.266, -6.223], [-0.004, 3.781, -6.233], [0.007, 1.268, -6.226], [-2.517, 3.788, -6.23], [-2.52, 6.3, -6.222], [-1.262, 6.297, -5.339], [-1.252, 1.268, -5.338], [-1.258, 3.78, -5.339], [1.251, 3.779, -5.34], [-3.772, 3.782, -5.332], [-1.26, 5.038, -4.448], [1.26, 5.041, -4.451], [-1.26, 2.525, -4.447], [-3.774, 5.043, -4.447], [-3.777, 2.518, -4.447], [0.0, 5.036, -3.561], [-2.518, 2.518, -3.561], [-2.518, 5.036, -3.561], [0.0, 0.0, -3.561], [0.0, 2.518, -3.561], [0.0, 6.294, -2.67], [-2.518, 3.777, -2.67], [-2.518, 6.294, -2.67], [0.0, 1.259, -2.67], [0.0, 3.777, -2.67], [1.259, 3.777, -1.78], [-1.259, 1.259, -1.78], [-1.259, 3.777, -1.78], [-1.259, 6.294, -1.78], [-3.777, 3.777, -1.78], [1.259, 5.036, -0.89], [-1.259, 2.518, -0.89], [-1.259, 5.036, -0.89], [-3.777, 2.518, -0.89], [1.259, 2.518, -0.89], [-2.518, 5.036, 0.0], [0.0, 0.0, 0.0], [0.0, 2.518, 0.0], [0.0, 5.036, 0.0], [-2.518, 2.518, 0.0], [-2.518, 6.294, 0.89], [0.0, 1.259, 0.89], [0.0, 3.777, 0.89], [-2.518, 1.259, 0.89], [-2.518, 3.777, 0.89], [-1.259, 3.777, 1.78], [-1.259, 6.294, 1.78], [-3.777, 3.777, 1.78], [1.259, 3.777, 1.78], [-1.259, 1.259, 1.78], [-1.259, 5.036, 2.67], [-3.777, 2.518, 2.67], [1.259, 2.518, 2.67], [1.259, 5.036, 2.67], [-1.259, 2.518, 2.67], [0.0, 2.518, 3.561], [0.0, 5.036, 3.561], [-2.518, 2.518, 3.561], [-2.518, 5.036, 3.561], [0.0, 0.0, 3.561], [-0.002, 3.779, 4.449], [-2.52, 6.294, 4.449], [-2.518, 3.777, 4.452], [-2.52, 1.254, 4.448], [0.005, 1.262, 4.452], [-3.776, 3.78, 5.346], [-1.261, 6.299, 5.336], [1.256, 3.781, 5.34], [-1.257, 3.778, 5.34], [-1.257, 1.259, 5.339], [-1.254, 2.526, 6.214], [-3.773, 2.513, 6.215], [1.27, 5.028, 6.23], [1.262, 2.534, 6.23], [-1.255, 5.041, 6.227], [-2.513, 2.52, 7.095], [-2.517, 5.023, 7.131], [0.011, 5.036, 7.127], [-5.022, 2.518, 7.142], [-0.003, 2.515, 7.137], [-2.615, 3.77, 7.903], [-2.425, 1.262, 7.891], [0.005, 1.259, 7.911], [-2.473, 6.297, 7.982], [-0.033, 3.764, 7.983], [-0.995, 6.388, 9.546], [-1.517, 3.688, 9.547], [1.259, 3.771, 9.659], [-0.029, 1.258, 9.932], [-3.039, 4.274, 11.649], [0.504, 5.778, 11.665], [-2.076, 6.891, 11.806], [-0.46, 3.164, 11.813], [1.248, 3.77, 13.716], [-1.273, 5.028, 13.64], [-0.009, 1.252, 13.674], [-2.53, 2.51, 13.647], [-3.151, 4.38, 15.574], [-0.65, 3.157, 15.563], [-1.893, 6.897, 15.562], [0.609, 5.674, 15.574], [-2.534, 2.506, 17.495], [-0.011, 1.25, 17.421], [-1.274, 5.026, 17.49], [1.248, 3.767, 17.466]]}, "structure_relaxed_in_r2scan": {"lattice_angstrom": [[2.518, 5.035, 0.0], [-5.035, 2.518, 0.0], [-2.516, -0.004, 32.049]], "species": ["Pd", "Pd", "Pd", "Pd", "Pd", "Pd", "Pd", "Pd", "N", "N", "N", "N", "N", "C", "C", "C", "C", "C", "C", "C", "C", "C", "C", "C", "C", "C", "C", "C", "C", "C", "C", "C", "C", "C", "C", "C", "C", "C", "C", "C", "C", "C", "C", "C", "C", "C", "C", "C", "C", "C", "C", "C", "C", "C", "C", "C", "C", "C", "C", "C", "C", "C", "C", "C", "C", "C", "C", "C", "C", "C", "C", "C", "C", "C", "C", "C", "C", "C", "C", "C", "C", "C", "C", "C", "C", "C", "C", "C", "C", "C", "C", "C", "C", "C", "C", "C", "C", "C", "C", "C", "C", "C", "C", "N", "N", "N", "N", "N", "Pd", "Pd", "Pd", "Pd", "Pd", "Pd", "Pd", "Pd", "Pd", "Pd", "Pd", "Pd", "Pd", "Pd", "Pd", "Pd", "Pd", "Pd", "Pd", "Pd"], "cartesian_positions_angstrom": [[-4.238, 3.15, -12.763], [-0.809, 4.398, -12.762], [-3.272, 5.769, -12.591], [-1.775, 1.778, -12.585], [-1.271, 6.292, -10.907], [-2.518, 3.775, -10.599], [-0.253, 1.184, -10.475], [0.256, 3.859, -10.477], [-1.22, 3.787, -8.901], [-3.807, 3.771, -8.9], [-1.259, 6.302, -8.822], [1.365, 3.786, -8.822], [-1.354, 1.256, -8.814], [-1.254, 5.045, -8.047], [-1.263, 2.516, -8.038], [-3.773, 5.046, -8.042], [-3.78, 2.518, -8.041], [1.258, 5.035, -8.01], [0.001, 2.517, -7.133], [-2.519, 2.536, -7.13], [-2.515, 5.026, -7.132], [-0.003, 5.03, -7.117], [2.52, 5.042, -7.119], [-2.518, 1.265, -6.24], [-0.002, 3.774, -6.236], [0.006, 1.261, -6.238], [-2.521, 3.781, -6.233], [-2.516, 6.294, -6.237], [-1.258, 6.296, -5.342], [-1.255, 1.27, -5.345], [-1.26, 3.78, -5.343], [1.258, 3.779, -5.341], [-3.778, 3.78, -5.336], [-1.258, 5.037, -4.45], [1.259, 5.044, -4.455], [-1.26, 2.525, -4.45], [-3.776, 5.039, -4.451], [-3.777, 2.519, -4.45], [0.0, 5.036, -3.561], [-2.518, 2.518, -3.561], [-2.518, 5.036, -3.561], [0.0, 0.0, -3.561], [0.0, 2.518, -3.561], [0.0, 6.294, -2.67], [-2.518, 3.777, -2.67], [-2.518, 6.294, -2.67], [0.0, 1.259, -2.67], [0.0, 3.777, -2.67], [1.259, 3.777, -1.78], [-1.259, 1.259, -1.78], [-1.259, 3.777, -1.78], [-1.259, 6.294, -1.78], [-3.777, 3.777, -1.78], [1.259, 5.036, -0.89], [-1.259, 2.518, -0.89], [-1.259, 5.036, -0.89], [-3.777, 2.518, -0.89], [1.259, 2.518, -0.89], [-2.518, 5.036, 0.0], [0.0, 0.0, 0.0], [0.0, 2.518, 0.0], [0.0, 5.036, 0.0], [-2.518, 2.518, 0.0], [-2.518, 6.294, 0.89], [0.0, 1.259, 0.89], [0.0, 3.777, 0.89], [-2.518, 1.259, 0.89], [-2.518, 3.777, 0.89], [-1.259, 3.777, 1.78], [-1.259, 6.294, 1.78], [-3.777, 3.777, 1.78], [1.259, 3.777, 1.78], [-1.259, 1.259, 1.78], [-1.259, 5.036, 2.67], [-3.777, 2.518, 2.67], [1.259, 2.518, 2.67], [1.259, 5.036, 2.67], [-1.259, 2.518, 2.67], [0.0, 2.518, 3.561], [0.0, 5.036, 3.561], [-2.518, 2.518, 3.561], [-2.518, 5.036, 3.561], [0.0, 0.0, 3.561], [-0.006, 3.779, 4.447], [-2.519, 6.292, 4.451], [-2.515, 3.779, 4.449], [-2.52, 1.256, 4.451], [0.001, 1.259, 4.45], [-3.776, 3.776, 5.344], [-1.262, 6.296, 5.346], [1.253, 3.774, 5.343], [-1.258, 3.78, 5.348], [-1.258, 1.259, 5.346], [-1.257, 2.525, 6.225], [-3.778, 2.514, 6.225], [1.265, 5.023, 6.239], [1.252, 2.524, 6.238], [-1.26, 5.039, 6.242], [-2.518, 2.519, 7.116], [-2.526, 5.03, 7.15], [0.005, 5.042, 7.151], [-5.026, 2.526, 7.155], [-0.008, 2.513, 7.152], [-2.622, 3.77, 7.929], [-2.422, 1.268, 7.928], [0.001, 1.262, 7.937], [-2.486, 6.304, 8.013], [-0.028, 3.766, 8.014], [-1.005, 6.374, 9.589], [-1.514, 3.7, 9.587], [1.258, 3.773, 9.712], [-0.006, 1.254, 10.02], [-3.032, 4.293, 11.699], [0.506, 5.766, 11.701], [-2.067, 6.913, 11.875], [-0.46, 3.147, 11.874], [1.255, 3.77, 13.766], [-1.263, 5.029, 13.662], [-0.004, 1.253, 13.709], [-2.522, 2.512, 13.669], [-3.139, 4.371, 15.591], [-0.645, 3.169, 15.57], [-1.88, 6.889, 15.568], [0.614, 5.687, 15.591], [-2.522, 2.511, 17.499], [-0.003, 1.252, 17.395], [-1.263, 5.03, 17.492], [1.256, 3.771, 17.452]]}}, {"contact_face": "(111)", "contact_strains_percent": [5.2, 4.1], "area_angstrom2": 50.7, "formula": "C160N16Pd49", "electron_barrier_eV": 3.32, "hole_barrier_eV": 1.98, "interface_energy_J_per_m2": 4.08, "k_mesh": [6, 4, 1], "largest_force_eV_per_angstrom": 0.251, "relaxation_settled": true, "thickest_mixed_layer_angstrom": 0.0, "contact_atoms": 49, "contact_atoms_over_3.6_angstrom_from_the_semiconductors": 35, "structure_from_the_learned_potential": {"lattice_angstrom": [[-5.035, 0.0, 0.0], [-2.518, -10.071, 0.0], [0.899, -0.546, 35.241]], "species": ["Pd", "Pd", "Pd", "Pd", "Pd", "Pd", "Pd", "Pd", "Pd", "Pd", "Pd", "Pd", "Pd", "Pd", "N", "N", "N", "N", "N", "N", "N", "N", "C", "C", "C", "C", "C", "C", "C", "C", "C", "C", "C", "C", "C", "C", "C", "C", "C", "C", "C", "C", "C", "C", "C", "C", "C", "C", "C", "C", "C", "C", "C", "C", "C", "C", "C", "C", "C", "C", "C", "C", "C", "C", "C", "C", "C", "C", "C", "C", "C", "C", "C", "C", "C", "C", "C", "C", "C", "C", "C", "C", "C", "C", "C", "C", "C", "C", "C", "C", "C", "C", "C", "C", "C", "C", "C", "C", "C", "C", "C", "C", "C", "C", "C", "C", "C", "C", "C", "C", "C", "C", "C", "C", "C", "C", "C", "C", "C", "C", "C", "C", "C", "C", "C", "C", "C", "C", "C", "C", "C", "C", "C", "C", "C", "C", "C", "C", "C", "C", "C", "C", "C", "C", "C", "C", "C", "C", "C", "C", "C", "C", "C", "C", "C", "C", "C", "C", "C", "C", "C", "C", "C", "C", "C", "C", "C", "C", "C", "C", "C", "C", "C", "C", "C", "C", "C", "C", "C", "C", "C", "C", "N", "N", "N", "N", "N", "N", "N", "N", "Pd", "Pd", "Pd", "Pd", "Pd", "Pd", "Pd", "Pd", "Pd", "Pd", "Pd", "Pd", "Pd", "Pd", "Pd", "Pd", "Pd", "Pd", "Pd", "Pd", "Pd", "Pd", "Pd", "Pd", "Pd", "Pd", "Pd", "Pd", "Pd", "Pd", "Pd", "Pd", "Pd", "Pd", "Pd"], "cartesian_positions_angstrom": [[-4.406, -3.783, -12.087], [-4.422, -0.914, -12.034], [-4.412, -6.654, -12.027], [-4.373, -9.579, -11.91], [-6.888, -8.056, -11.906], [-1.831, -2.364, -11.899], [-1.824, -5.198, -11.898], [-3.8, -2.391, -9.938], [-3.798, -5.172, -9.936], [-6.318, -9.598, -9.856], [-3.805, -8.059, -9.849], [-6.342, -6.586, -9.652], [-1.304, -0.982, -9.65], [-1.297, -3.782, -9.636], [-1.258, -2.467, -7.994], [-6.291, -5.086, -7.991], [-3.775, -5.064, -7.927], [-3.776, -2.48, -7.928], [-3.777, -9.984, -7.915], [-6.292, -7.645, -7.91], [-3.776, -0.009, -7.897], [-3.775, -7.534, -7.899], [-5.028, -5.056, -7.155], [-2.52, -5.058, -7.156], [-5.031, -2.494, -7.156], [-2.522, -2.495, -7.156], [-5.035, -10.053, -7.118], [-2.516, -7.57, -7.116], [-5.033, -7.572, -7.116], [-7.553, -10.053, -7.118], [-5.046, -3.774, -6.258], [-2.507, -3.776, -6.259], [-2.51, -6.302, -6.221], [-5.042, -6.302, -6.223], [-5.042, -1.252, -6.223], [-2.512, -1.252, -6.224], [-5.034, -8.813, -6.195], [-2.521, -8.812, -6.195], [-1.258, -3.774, -5.358], [-3.778, -3.778, -5.371], [-3.776, -6.288, -5.344], [-6.292, -6.291, -5.336], [-3.778, -1.267, -5.346], [-3.776, -8.808, -5.318], [-1.26, -1.262, -5.337], [-6.294, -8.814, -5.321], [-3.776, -5.029, -4.455], [-3.776, -2.527, -4.457], [-1.26, -2.522, -4.448], [-1.259, -5.031, -4.452], [-3.776, -7.544, -4.443], [-3.776, -10.072, -4.443], [-6.294, -7.548, -4.442], [-6.295, -10.082, -4.446], [-5.036, -10.071, -3.561], [-5.036, -7.553, -3.561], [-5.036, -5.036, -3.561], [-2.518, -10.071, -3.561], [-2.518, -7.553, -3.561], [-2.518, -5.036, -3.561], [-2.518, -2.518, -3.561], [-5.036, -2.518, -3.561], [-5.036, -8.812, -2.67], [-5.036, -6.294, -2.67], [-5.036, -3.777, -2.67], [-2.518, -8.812, -2.67], [-2.518, -6.294, -2.67], [-2.518, -3.777, -2.67], [-2.518, -1.259, -2.67], [-5.036, -1.259, -2.67], [-1.259, -1.259, -1.78], [-3.777, -8.812, -1.78], [-3.777, -6.294, -1.78], [-3.777, -1.259, -1.78], [-6.294, -8.812, -1.78], [-6.294, -6.294, -1.78], [-1.259, -3.777, -1.78], [-3.777, -3.777, -1.78], [-3.777, -10.071, -0.89], [-3.777, -7.553, -0.89], [-3.777, -5.036, -0.89], [-3.777, 0.0, -0.89], [-6.294, -7.553, -0.89], [-6.294, -5.036, -0.89], [-1.259, -2.518, -0.89], [-3.777, -2.518, -0.89], [-5.036, -2.518, 0.0], [-2.518, -10.071, 0.0], [-2.518, -7.553, 0.0], [-2.518, -2.518, 0.0], [-5.036, -10.071, 0.0], [-5.036, -7.553, 0.0], [-5.036, -5.036, 0.0], [-2.518, -5.036, 0.0], [-5.036, -1.259, 0.89], [-2.518, -8.812, 0.89], [-2.518, -6.294, 0.89], [-2.518, -1.259, 0.89], [-5.036, -8.812, 0.89], [-5.036, -6.294, 0.89], [-5.036, -3.777, 0.89], [-2.518, -3.777, 0.89], [-3.777, -3.777, 1.78], [-3.777, -1.259, 1.78], [-6.294, -8.812, 1.78], [-1.259, -3.777, 1.78], [-1.259, -1.259, 1.78], [-3.777, -8.812, 1.78], [-3.777, -6.294, 1.78], [-6.294, -6.294, 1.78], [-3.777, -2.518, 2.67], [-6.294, -10.071, 2.67], [-6.294, -7.553, 2.67], [-1.259, -2.518, 2.67], [-3.777, -10.071, 2.67], [-3.777, -7.553, 2.67], [-3.777, -5.036, 2.67], [-1.259, -5.036, 2.67], [-2.518, -5.036, 3.561], [-2.518, -2.518, 3.561], [-5.036, -10.071, 3.561], [-5.036, -5.036, 3.561], [-5.036, -2.518, 3.561], [-2.518, -10.071, 3.561], [-2.518, -7.553, 3.561], [-5.036, -7.553, 3.561], [-2.518, -3.775, 4.447], [-5.035, -3.775, 4.447], [-2.516, -6.297, 4.447], [-5.038, -6.296, 4.447], [-2.516, -8.813, 4.45], [-2.518, -1.258, 4.449], [-5.038, -1.257, 4.45], [-5.039, -8.814, 4.45], [-3.778, -6.301, 5.335], [-1.26, -3.779, 5.334], [-3.777, -3.77, 5.337], [-1.26, -1.259, 5.342], [-6.295, -6.293, 5.339], [-3.777, -8.809, 5.339], [-6.295, -8.816, 5.344], [-3.778, -1.256, 5.337], [-1.263, -5.034, 6.224], [-3.776, -5.036, 6.213], [-3.781, -7.558, 6.23], [-1.26, -2.519, 6.226], [-1.262, 0.002, 6.231], [-6.293, -7.558, 6.226], [-3.776, -2.508, 6.227], [-3.779, -0.002, 6.238], [-2.523, -5.035, 7.108], [-5.034, -5.035, 7.101], [-5.036, -2.512, 7.11], [-2.518, -7.558, 7.113], [-5.038, -7.557, 7.12], [-2.519, -2.514, 7.118], [-2.518, -0.004, 7.131], [-5.04, 0.001, 7.125], [-2.518, -6.297, 7.989], [-5.041, -3.776, 7.986], [-2.515, -3.775, 7.999], [-5.036, -6.294, 7.995], [-5.035, -1.259, 8.014], [-2.524, -1.262, 8.03], [-2.521, -8.812, 8.019], [-5.04, -8.811, 8.024], [-3.785, -3.78, 8.863], [-3.772, -6.293, 8.866], [-1.254, -3.774, 8.874], [-6.301, -6.296, 8.87], [-1.251, -1.261, 8.906], [-3.774, -8.81, 8.908], [-3.793, -1.266, 8.914], [-6.304, -8.805, 8.907], [-3.769, -5.036, 9.763], [-1.257, -5.033, 9.764], [-3.779, -2.548, 9.804], [-1.265, -2.537, 9.805], [-3.78, -7.528, 9.802], [-6.296, -7.53, 9.807], [-1.266, -0.003, 9.825], [-3.773, 0.003, 9.825], [-5.03, -5.112, 10.547], [-2.513, -4.953, 10.557], [-2.521, -2.539, 10.576], [-5.036, -7.524, 10.576], [-2.518, 0.007, 10.601], [-5.041, -2.6, 10.637], [-2.523, -7.464, 10.643], [-0.005, 0.002, 10.669], [-2.485, -8.696, 12.304], [-5.001, -1.374, 12.304], [-2.463, -5.876, 12.352], [-4.98, -4.195, 12.35], [-2.507, -2.772, 12.567], [-5.027, -7.31, 12.569], [-2.499, -0.005, 12.613], [-4.451, 0.001, 14.574], [-1.931, -7.234, 14.555], [-4.446, -2.837, 14.553], [-1.885, -4.368, 14.557], [-4.405, -5.705, 14.557], [-1.863, -1.435, 14.733], [-4.385, -8.636, 14.736], [-3.552, -7.149, 16.784], [-6.062, -5.775, 16.743], [-3.542, -4.301, 16.741], [-1.036, 0.002, 16.838], [-6.11, -8.636, 16.794], [-1.028, -2.922, 16.781], [-3.586, -1.44, 16.792], [-2.707, -8.616, 18.962], [-5.214, -7.208, 18.94], [-2.665, -5.747, 18.925], [-5.22, -1.444, 18.953], [-2.716, -0.011, 18.966], [-5.185, -4.336, 18.922], [-2.681, -2.886, 18.934], [-4.363, 0.026, 21.124], [-4.359, -8.67, 21.124], [-1.806, -7.185, 21.12], [-4.352, -2.875, 21.073], [-1.815, -1.46, 21.121], [-4.342, -5.784, 21.071], [-1.783, -4.324, 21.096]]}, "structure_relaxed_in_r2scan": {"lattice_angstrom": [[-5.035, 0.0, 0.0], [-2.518, -10.071, 0.0], [0.983, -0.539, 35.281]], "species": ["Pd", "Pd", "Pd", "Pd", "Pd", "Pd", "Pd", "Pd", "Pd", "Pd", "Pd", "Pd", "Pd", "Pd", "N", "N", "N", "N", "N", "N", "N", "N", "C", "C", "C", "C", "C", "C", "C", "C", "C", "C", "C", "C", "C", "C", "C", "C", "C", "C", "C", "C", "C", "C", "C", "C", "C", "C", "C", "C", "C", "C", "C", "C", "C", "C", "C", "C", "C", "C", "C", "C", "C", "C", "C", "C", "C", "C", "C", "C", "C", "C", "C", "C", "C", "C", "C", "C", "C", "C", "C", "C", "C", "C", "C", "C", "C", "C", "C", "C", "C", "C", "C", "C", "C", "C", "C", "C", "C", "C", "C", "C", "C", "C", "C", "C", "C", "C", "C", "C", "C", "C", "C", "C", "C", "C", "C", "C", "C", "C", "C", "C", "C", "C", "C", "C", "C", "C", "C", "C", "C", "C", "C", "C", "C", "C", "C", "C", "C", "C", "C", "C", "C", "C", "C", "C", "C", "C", "C", "C", "C", "C", "C", "C", "C", "C", "C", "C", "C", "C", "C", "C", "C", "C", "C", "C", "C", "C", "C", "C", "C", "C", "C", "C", "C", "C", "C", "C", "C", "C", "C", "C", "N", "N", "N", "N", "N", "N", "N", "N", "Pd", "Pd", "Pd", "Pd", "Pd", "Pd", "Pd", "Pd", "Pd", "Pd", "Pd", "Pd", "Pd", "Pd", "Pd", "Pd", "Pd", "Pd", "Pd", "Pd", "Pd", "Pd", "Pd", "Pd", "Pd", "Pd", "Pd", "Pd", "Pd", "Pd", "Pd", "Pd", "Pd", "Pd", "Pd"], "cartesian_positions_angstrom": [[-4.438, -3.796, -12.133], [-4.476, -0.931, -12.047], [-4.457, -6.657, -12.032], [-4.412, -9.596, -11.908], [-6.927, -8.056, -11.911], [-1.857, -2.384, -11.949], [-1.849, -5.204, -11.956], [-3.814, -2.435, -9.958], [-3.808, -5.132, -9.954], [-6.311, -9.636, -9.87], [-3.798, -8.053, -9.854], [-6.341, -6.56, -9.661], [-1.308, -1.025, -9.655], [-1.308, -3.792, -9.666], [-1.259, -2.473, -8.007], [-6.292, -5.086, -8.004], [-3.778, -5.052, -7.931], [-3.78, -2.5, -7.932], [-3.776, -9.986, -7.932], [-6.294, -7.644, -7.93], [-3.777, -0.046, -7.909], [-3.777, -7.495, -7.906], [-5.031, -5.045, -7.149], [-2.521, -5.044, -7.155], [-5.033, -2.51, -7.151], [-2.523, -2.51, -7.156], [-5.034, -10.066, -7.126], [-2.516, -7.556, -7.126], [-5.038, -7.556, -7.125], [-7.555, -10.067, -7.127], [-5.047, -3.777, -6.243], [-2.508, -3.777, -6.247], [-2.514, -6.291, -6.226], [-5.044, -6.295, -6.224], [-5.046, -1.259, -6.227], [-2.514, -1.261, -6.229], [-5.036, -8.813, -6.213], [-2.521, -8.811, -6.216], [-1.262, -3.772, -5.345], [-3.775, -3.778, -5.355], [-3.778, -6.294, -5.343], [-6.298, -6.294, -5.338], [-3.779, -1.261, -5.348], [-3.778, -8.812, -5.335], [-1.263, -1.258, -5.339], [-6.297, -8.813, -5.337], [-3.776, -5.037, -4.454], [-3.777, -2.516, -4.456], [-1.259, -2.513, -4.449], [-1.259, -5.035, -4.452], [-3.777, -7.554, -4.447], [-3.777, -10.07, -4.445], [-6.294, -7.554, -4.446], [-6.294, -10.072, -4.448], [-5.036, -10.071, -3.561], [-5.036, -7.553, -3.561], [-5.036, -5.036, -3.561], [-2.518, -10.071, -3.561], [-2.518, -7.553, -3.561], [-2.518, -5.036, -3.561], [-2.518, -2.518, -3.561], [-5.036, -2.518, -3.561], [-5.036, -8.812, -2.67], [-5.036, -6.294, -2.67], [-5.036, -3.777, -2.67], [-2.518, -8.812, -2.67], [-2.518, -6.294, -2.67], [-2.518, -3.777, -2.67], [-2.518, -1.259, -2.67], [-5.036, -1.259, -2.67], [-1.259, -1.259, -1.78], [-3.777, -8.812, -1.78], [-3.777, -6.294, -1.78], [-3.777, -1.259, -1.78], [-6.294, -8.812, -1.78], [-6.294, -6.294, -1.78], [-1.259, -3.777, -1.78], [-3.777, -3.777, -1.78], [-3.777, -10.071, -0.89], [-3.777, -7.553, -0.89], [-3.777, -5.036, -0.89], [-3.777, 0.0, -0.89], [-6.294, -7.553, -0.89], [-6.294, -5.036, -0.89], [-1.259, -2.518, -0.89], [-3.777, -2.518, -0.89], [-5.036, -2.518, 0.0], [-2.518, -10.071, 0.0], [-2.518, -7.553, 0.0], [-2.518, -2.518, 0.0], [-5.036, -10.071, 0.0], [-5.036, -7.553, 0.0], [-5.036, -5.036, 0.0], [-2.518, -5.036, 0.0], [-5.036, -1.259, 0.89], [-2.518, -8.812, 0.89], [-2.518, -6.294, 0.89], [-2.518, -1.259, 0.89], [-5.036, -8.812, 0.89], [-5.036, -6.294, 0.89], [-5.036, -3.777, 0.89], [-2.518, -3.777, 0.89], [-3.777, -3.777, 1.78], [-3.777, -1.259, 1.78], [-6.294, -8.812, 1.78], [-1.259, -3.777, 1.78], [-1.259, -1.259, 1.78], [-3.777, -8.812, 1.78], [-3.777, -6.294, 1.78], [-6.294, -6.294, 1.78], [-3.777, -2.518, 2.67], [-6.294, -10.071, 2.67], [-6.294, -7.553, 2.67], [-1.259, -2.518, 2.67], [-3.777, -10.071, 2.67], [-3.777, -7.553, 2.67], [-3.777, -5.036, 2.67], [-1.259, -5.036, 2.67], [-2.518, -5.036, 3.561], [-2.518, -2.518, 3.561], [-5.036, -10.071, 3.561], [-5.036, -5.036, 3.561], [-5.036, -2.518, 3.561], [-2.518, -10.071, 3.561], [-2.518, -7.553, 3.561], [-5.036, -7.553, 3.561], [-2.518, -3.775, 4.451], [-5.036, -3.775, 4.45], [-2.514, -6.296, 4.45], [-5.035, -6.295, 4.452], [-2.517, -8.812, 4.452], [-2.516, -1.258, 4.45], [-5.031, -1.258, 4.452], [-5.037, -8.813, 4.451], [-3.774, -6.295, 5.34], [-1.259, -3.778, 5.342], [-3.777, -3.775, 5.341], [-1.258, -1.258, 5.339], [-6.294, -6.298, 5.344], [-3.778, -8.817, 5.342], [-6.294, -8.815, 5.344], [-3.771, -1.252, 5.344], [-1.259, -5.038, 6.229], [-3.776, -5.035, 6.227], [-3.778, -7.558, 6.228], [-1.26, -2.514, 6.228], [-1.259, -0.003, 6.236], [-6.294, -7.559, 6.234], [-3.778, -2.512, 6.228], [-3.775, 0.002, 6.242], [-2.519, -5.036, 7.114], [-5.035, -5.037, 7.114], [-5.037, -2.522, 7.117], [-2.52, -7.553, 7.119], [-5.034, -7.552, 7.124], [-2.518, -2.522, 7.12], [-2.516, -0.002, 7.135], [-5.036, -0.004, 7.128], [-2.521, -6.295, 8.006], [-5.035, -3.778, 8.006], [-2.52, -3.776, 8.009], [-5.035, -6.295, 8.011], [-5.034, -1.265, 8.017], [-2.518, -1.266, 8.027], [-2.516, -8.813, 8.015], [-5.033, -8.811, 8.026], [-3.781, -3.776, 8.888], [-3.774, -6.296, 8.89], [-1.255, -3.778, 8.885], [-6.3, -6.296, 8.884], [-1.247, -1.265, 8.912], [-3.764, -8.807, 8.911], [-3.787, -1.266, 8.913], [-6.303, -8.809, 8.911], [-3.778, -5.036, 9.787], [-1.264, -5.036, 9.784], [-3.772, -2.533, 9.817], [-1.26, -2.533, 9.814], [-3.779, -7.542, 9.818], [-6.289, -7.54, 9.812], [-1.264, 0.0, 9.823], [-3.773, -0.002, 9.824], [-5.038, -5.125, 10.579], [-2.519, -4.941, 10.585], [-2.515, -2.526, 10.592], [-5.036, -7.545, 10.591], [-2.518, -0.0, 10.603], [-5.034, -2.593, 10.659], [-2.515, -7.476, 10.658], [-0.002, -0.001, 10.68], [-2.476, -8.715, 12.334], [-4.993, -1.346, 12.33], [-2.459, -5.945, 12.332], [-4.973, -4.124, 12.333], [-2.502, -2.652, 12.602], [-5.023, -7.413, 12.601], [-2.475, 0.002, 12.63], [-4.455, 0.003, 14.635], [-1.931, -7.243, 14.598], [-4.444, -2.826, 14.591], [-1.879, -4.383, 14.512], [-4.398, -5.687, 14.51], [-1.856, -1.427, 14.796], [-4.381, -8.636, 14.797], [-3.548, -7.117, 16.804], [-6.032, -5.77, 16.738], [-3.512, -4.302, 16.73], [-1.044, 0.008, 16.903], [-6.127, -8.628, 16.833], [-1.023, -2.951, 16.799], [-3.602, -1.444, 16.825], [-2.699, -8.609, 19.0], [-5.189, -7.221, 18.954], [-2.618, -5.745, 18.933], [-5.21, -1.448, 18.984], [-2.715, -0.019, 19.004], [-5.135, -4.344, 18.923], [-2.648, -2.884, 18.95], [-4.327, 0.029, 21.161], [-4.322, -8.684, 21.165], [-1.761, -7.198, 21.141], [-4.306, -2.881, 21.068], [-1.772, -1.461, 21.16], [-4.29, -5.805, 21.062], [-1.725, -4.334, 21.095]]}}, {"contact_face": "(311)", "contact_strains_percent": [5.2, -4.8], "area_angstrom2": 38.0, "formula": "C120N12Pd31", "electron_barrier_eV": 3.32, "hole_barrier_eV": 1.98, "interface_energy_J_per_m2": 4.43, "k_mesh": [6, 4, 1], "largest_force_eV_per_angstrom": 0.29, "relaxation_settled": true, "thickest_mixed_layer_angstrom": 0.0, "contact_atoms": 31, "contact_atoms_over_3.6_angstrom_from_the_semiconductors": 21, "structure_from_the_learned_potential": {"lattice_angstrom": [[-5.035, 0.0, 0.0], [-2.518, -7.553, 0.0], [-1.225, 1.549, 32.864]], "species": ["Pd", "Pd", "Pd", "Pd", "Pd", "Pd", "Pd", "Pd", "N", "N", "N", "N", "N", "N", "C", "C", "C", "C", "C", "C", "C", "C", "C", "C", "C", "C", "C", "C", "C", "C", "C", "C", "C", "C", "C", "C", "C", "C", "C", "C", "C", "C", "C", "C", "C", "C", "C", "C", "C", "C", "C", "C", "C", "C", "C", "C", "C", "C", "C", "C", "C", "C", "C", "C", "C", "C", "C", "C", "C", "C", "C", "C", "C", "C", "C", "C", "C", "C", "C", "C", "C", "C", "C", "C", "C", "C", "C", "C", "C", "C", "C", "C", "C", "C", "C", "C", "C", "C", "C", "C", "C", "C", "C", "C", "C", "C", "C", "C", "C", "C", "C", "C", "C", "C", "C", "C", "C", "C", "C", "C", "C", "C", "C", "C", "C", "C", "C", "C", "C", "C", "C", "C", "C", "C", "N", "N", "N", "N", "N", "N", "Pd", "Pd", "Pd", "Pd", "Pd", "Pd", "Pd", "Pd", "Pd", "Pd", "Pd", "Pd", "Pd", "Pd", "Pd", "Pd", "Pd", "Pd", "Pd", "Pd", "Pd", "Pd", "Pd"], "cartesian_positions_angstrom": [[-2.544, -3.811, -13.436], [-3.198, -1.229, -13.397], [-6.914, -6.425, -13.377], [-5.04, -3.804, -11.824], [-5.319, -1.088, -11.788], [-4.753, -6.52, -11.8], [-2.576, -2.4, -11.25], [-2.462, -5.179, -11.253], [-5.011, -6.31, -9.716], [-5.034, -3.762, -9.723], [-2.517, -3.776, -9.734], [-5.066, -1.229, -9.717], [-2.544, -1.165, -9.686], [-2.498, -6.394, -9.686], [-3.79, -3.78, -8.917], [-6.279, -3.765, -8.918], [-6.278, -6.309, -8.905], [-3.798, -1.238, -8.906], [-3.766, -6.318, -8.901], [-1.273, -1.238, -8.904], [-6.29, -5.028, -8.01], [-3.784, -2.517, -8.014], [-1.272, -2.509, -8.003], [-3.773, -5.043, -8.009], [-3.777, 0.002, -7.984], [-3.778, -7.558, -7.977], [-2.53, -2.516, -7.117], [-5.033, -5.037, -7.122], [-5.039, -2.514, -7.127], [-2.518, -5.034, -7.121], [-2.516, -7.55, -7.104], [-2.52, 0.003, -7.102], [-5.043, -3.773, -6.236], [-5.039, -6.291, -6.219], [-2.521, -3.776, -6.228], [-2.52, -6.29, -6.222], [-5.039, -1.26, -6.225], [-2.524, -1.258, -6.222], [-6.297, -3.775, -5.34], [-6.298, -6.287, -5.333], [-3.785, -3.777, -5.343], [-3.78, -6.29, -5.334], [-3.782, -1.26, -5.334], [-1.262, -1.258, -5.335], [-1.259, -2.518, -4.448], [-3.777, -7.55, -4.447], [-6.294, -7.551, -4.449], [-3.776, -2.518, -4.45], [-3.777, -5.033, -4.448], [-6.294, -5.03, -4.446], [-5.036, -5.036, -3.561], [-5.036, -2.518, -3.561], [-2.518, -5.036, -3.561], [-2.518, -2.518, -3.561], [-2.518, 0.0, -3.561], [0.0, 0.0, -3.561], [-5.036, -3.777, -2.67], [-5.036, -1.259, -2.67], [-2.518, -3.777, -2.67], [-2.518, -1.259, -2.67], [-5.036, -6.294, -2.67], [-2.518, -6.294, -2.67], [-3.777, -6.294, -1.78], [-3.777, -3.777, -1.78], [-6.294, -6.294, -1.78], [-6.294, -3.777, -1.78], [-1.259, -1.259, -1.78], [-3.777, -1.259, -1.78], [-3.777, -5.036, -0.89], [-3.777, -2.518, -0.89], [-6.294, -5.036, -0.89], [-1.259, -2.518, -0.89], [-1.259, 0.0, -0.89], [-3.777, 0.0, -0.89], [-2.518, -7.553, 0.0], [-2.518, -5.036, 0.0], [-5.036, -7.553, 0.0], [-5.036, -5.036, 0.0], [-5.036, -2.518, 0.0], [-2.518, -2.518, 0.0], [-2.518, -6.294, 0.89], [-2.518, -3.777, 0.89], [-5.036, -6.294, 0.89], [-5.036, -3.777, 0.89], [-5.036, -1.259, 0.89], [-2.518, -1.259, 0.89], [-3.777, -1.259, 1.78], [-6.294, -6.294, 1.78], [-1.259, -1.259, 1.78], [-3.777, -6.294, 1.78], [-3.777, -3.777, 1.78], [-1.259, -3.777, 1.78], [-6.294, -7.553, 2.67], [-6.294, -5.036, 2.67], [-3.777, -7.553, 2.67], [-3.777, -5.036, 2.67], [-3.777, -2.518, 2.67], [-1.259, -2.518, 2.67], [-2.518, -2.518, 3.561], [-5.036, -7.553, 3.561], [-5.036, -2.518, 3.561], [-2.518, -7.553, 3.561], [-2.518, -5.036, 3.561], [-5.036, -5.036, 3.561], [-2.517, -1.257, 4.446], [-5.035, -3.779, 4.446], [-2.513, -3.78, 4.449], [-5.036, -1.258, 4.446], [-2.52, -6.293, 4.453], [-5.034, -6.293, 4.452], [-1.258, -1.256, 5.332], [-3.776, -3.776, 5.334], [-6.29, -3.778, 5.338], [-3.776, -1.252, 5.333], [-3.778, -6.299, 5.343], [-6.294, -6.3, 5.339], [-3.78, -2.516, 6.216], [-1.259, -2.514, 6.214], [-3.777, -5.036, 6.232], [-1.254, -0.004, 6.236], [-6.303, -5.039, 6.23], [-3.774, 0.0, 6.239], [-2.517, -2.522, 7.087], [-5.039, -2.52, 7.094], [-2.524, -5.033, 7.121], [-5.044, -5.028, 7.114], [-2.511, 0.005, 7.12], [-5.029, -0.011, 7.125], [-2.515, -1.278, 8.006], [-2.529, -3.757, 8.013], [-5.025, -1.285, 8.022], [-5.052, -3.755, 8.023], [-5.064, -6.286, 8.026], [-2.508, -6.296, 8.03], [-3.796, -3.669, 8.805], [-1.248, -1.35, 8.794], [-3.756, -1.283, 8.827], [-1.287, -3.757, 8.831], [-3.788, -6.293, 8.841], [-6.301, -6.293, 8.84], [-3.839, -4.893, 10.363], [-1.205, -0.116, 10.359], [-1.543, -3.553, 10.914], [-3.498, -1.431, 10.9], [-6.298, -6.271, 10.941], [-4.419, -3.64, 12.489], [-0.582, -1.282, 12.509], [-3.756, -6.254, 12.547], [-6.26, -5.634, 13.515], [-2.055, -3.152, 13.562], [-3.044, -0.644, 13.456], [-2.93, -7.45, 14.813], [-3.749, -4.908, 14.822], [-4.61, -2.401, 14.852], [-2.093, -1.73, 16.005], [-5.433, -6.782, 15.97], [-6.28, -4.256, 15.988], [-3.776, -3.605, 17.154], [-4.597, -1.063, 17.162], [-2.915, -6.111, 17.124], [-5.468, -5.362, 18.414], [-1.264, -2.879, 18.463], [-1.962, -0.315, 18.517]]}, "structure_relaxed_in_r2scan": {"lattice_angstrom": [[-5.035, 0.0, 0.0], [-2.518, -7.553, 0.0], [-1.277, 1.52, 32.907]], "species": ["Pd", "Pd", "Pd", "Pd", "Pd", "Pd", "Pd", "Pd", "N", "N", "N", "N", "N", "N", "C", "C", "C", "C", "C", "C", "C", "C", "C", "C", "C", "C", "C", "C", "C", "C", "C", "C", "C", "C", "C", "C", "C", "C", "C", "C", "C", "C", "C", "C", "C", "C", "C", "C", "C", "C", "C", "C", "C", "C", "C", "C", "C", "C", "C", "C", "C", "C", "C", "C", "C", "C", "C", "C", "C", "C", "C", "C", "C", "C", "C", "C", "C", "C", "C", "C", "C", "C", "C", "C", "C", "C", "C", "C", "C", "C", "C", "C", "C", "C", "C", "C", "C", "C", "C", "C", "C", "C", "C", "C", "C", "C", "C", "C", "C", "C", "C", "C", "C", "C", "C", "C", "C", "C", "C", "C", "C", "C", "C", "C", "C", "C", "C", "C", "C", "C", "C", "C", "C", "C", "N", "N", "N", "N", "N", "N", "Pd", "Pd", "Pd", "Pd", "Pd", "Pd", "Pd", "Pd", "Pd", "Pd", "Pd", "Pd", "Pd", "Pd", "Pd", "Pd", "Pd", "Pd", "Pd", "Pd", "Pd", "Pd", "Pd"], "cartesian_positions_angstrom": [[-2.541, -3.798, -13.49], [-3.173, -1.213, -13.399], [-6.922, -6.424, -13.369], [-5.024, -3.824, -11.885], [-5.34, -1.136, -11.855], [-4.718, -6.51, -11.857], [-2.609, -2.413, -11.263], [-2.417, -5.157, -11.262], [-4.999, -6.284, -9.739], [-5.033, -3.775, -9.738], [-2.517, -3.778, -9.74], [-5.055, -1.264, -9.741], [-2.528, -1.156, -9.719], [-2.489, -6.402, -9.714], [-3.791, -3.778, -8.918], [-6.277, -3.773, -8.921], [-6.272, -6.306, -8.923], [-3.781, -1.241, -8.925], [-3.753, -6.312, -8.915], [-1.264, -1.25, -8.92], [-6.284, -5.036, -8.014], [-3.774, -2.511, -8.017], [-1.266, -2.515, -8.01], [-3.759, -5.039, -8.014], [-3.768, 0.002, -7.996], [-3.771, -7.56, -7.991], [-2.519, -2.519, -7.122], [-5.022, -5.036, -7.126], [-5.034, -2.516, -7.129], [-2.506, -5.038, -7.124], [-2.509, -7.55, -7.117], [-2.512, 0.001, -7.115], [-5.036, -3.775, -6.234], [-5.029, -6.292, -6.227], [-2.513, -3.78, -6.233], [-2.509, -6.292, -6.226], [-5.033, -1.259, -6.231], [-2.512, -1.26, -6.23], [-6.292, -3.781, -5.34], [-6.287, -6.301, -5.34], [-3.774, -3.78, -5.348], [-3.769, -6.292, -5.342], [-3.772, -1.267, -5.345], [-1.254, -1.26, -5.34], [-1.258, -2.52, -4.454], [-3.777, -7.552, -4.453], [-6.295, -7.562, -4.454], [-3.778, -2.524, -4.455], [-3.778, -5.035, -4.452], [-6.294, -5.042, -4.453], [-5.036, -5.036, -3.561], [-5.036, -2.518, -3.561], [-2.518, -5.036, -3.561], [-2.518, -2.518, -3.561], [-2.518, 0.0, -3.561], [0.0, 0.0, -3.561], [-5.036, -3.777, -2.67], [-5.036, -1.259, -2.67], [-2.518, -3.777, -2.67], [-2.518, -1.259, -2.67], [-5.036, -6.294, -2.67], [-2.518, -6.294, -2.67], [-3.777, -6.294, -1.78], [-3.777, -3.777, -1.78], [-6.294, -6.294, -1.78], [-6.294, -3.777, -1.78], [-1.259, -1.259, -1.78], [-3.777, -1.259, -1.78], [-3.777, -5.036, -0.89], [-3.777, -2.518, -0.89], [-6.294, -5.036, -0.89], [-1.259, -2.518, -0.89], [-1.259, 0.0, -0.89], [-3.777, 0.0, -0.89], [-2.518, -7.553, 0.0], [-2.518, -5.036, 0.0], [-5.036, -7.553, 0.0], [-5.036, -5.036, 0.0], [-5.036, -2.518, 0.0], [-2.518, -2.518, 0.0], [-2.518, -6.294, 0.89], [-2.518, -3.777, 0.89], [-5.036, -6.294, 0.89], [-5.036, -3.777, 0.89], [-5.036, -1.259, 0.89], [-2.518, -1.259, 0.89], [-3.777, -1.259, 1.78], [-6.294, -6.294, 1.78], [-1.259, -1.259, 1.78], [-3.777, -6.294, 1.78], [-3.777, -3.777, 1.78], [-1.259, -3.777, 1.78], [-6.294, -7.553, 2.67], [-6.294, -5.036, 2.67], [-3.777, -7.553, 2.67], [-3.777, -5.036, 2.67], [-3.777, -2.518, 2.67], [-1.259, -2.518, 2.67], [-2.518, -2.518, 3.561], [-5.036, -7.553, 3.561], [-5.036, -2.518, 3.561], [-2.518, -7.553, 3.561], [-2.518, -5.036, 3.561], [-5.036, -5.036, 3.561], [-2.518, -1.259, 4.449], [-5.036, -3.776, 4.447], [-2.52, -3.776, 4.446], [-5.037, -1.258, 4.449], [-2.521, -6.295, 4.45], [-5.037, -6.295, 4.449], [-1.26, -1.254, 5.339], [-3.778, -3.784, 5.335], [-6.296, -3.777, 5.332], [-3.778, -1.264, 5.339], [-3.78, -6.288, 5.341], [-6.296, -6.292, 5.339], [-3.781, -2.525, 6.225], [-1.263, -2.517, 6.221], [-3.777, -5.035, 6.237], [-1.257, 0.006, 6.23], [-6.297, -5.033, 6.232], [-3.777, -0.001, 6.23], [-2.52, -2.519, 7.1], [-5.042, -2.513, 7.101], [-2.522, -5.03, 7.121], [-5.037, -5.036, 7.12], [-2.513, -0.0, 7.116], [-5.035, -0.003, 7.122], [-2.507, -1.269, 8.022], [-2.529, -3.764, 8.027], [-5.028, -1.272, 8.03], [-5.047, -3.762, 8.025], [-5.046, -6.297, 8.027], [-2.502, -6.292, 8.025], [-3.797, -3.673, 8.819], [-1.243, -1.358, 8.824], [-3.752, -1.248, 8.842], [-1.282, -3.792, 8.846], [-3.774, -6.292, 8.849], [-6.291, -6.289, 8.839], [-3.869, -4.912, 10.367], [-1.164, -0.102, 10.369], [-1.568, -3.562, 10.962], [-3.461, -1.385, 10.954], [-6.297, -6.25, 10.988], [-4.395, -3.636, 12.469], [-0.584, -1.292, 12.504], [-3.735, -6.261, 12.592], [-6.241, -5.607, 13.552], [-2.068, -3.135, 13.583], [-3.033, -0.631, 13.497], [-2.915, -7.454, 14.84], [-3.754, -4.919, 14.846], [-4.619, -2.417, 14.835], [-2.101, -1.736, 16.017], [-5.441, -6.792, 15.983], [-6.289, -4.264, 16.001], [-3.79, -3.611, 17.158], [-4.626, -1.075, 17.166], [-2.925, -6.112, 17.168], [-5.487, -5.396, 18.421], [-1.309, -2.922, 18.45], [-2.001, -0.346, 18.502]]}}], "run_times": ["structure search with the learned potential PET-MAD, 3 runs (128 to 225 atoms): 1,055 to 1,490 s each on 16 vCPUs (AMD EPYC, Intel Xeon).", "r²SCAN relaxation in our DFT code, 3 runs (128 to 225 atoms): 171 to 1,167 s each on 16 vCPUs (Intel Xeon).", "r²SCAN single point in our DFT code, 3 runs (128 to 225 atoms): 496 to 3,029 s each on 16 vCPUs (Intel Xeon)."]}